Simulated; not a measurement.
{"material": "amorphous SiO₂/largely crystalline HfO₂ with an oxide layer of 75% Ba and 25% B", "family": "dipole layers between amorphous silica and largely crystalline hafnia", "design": {"dopant": "B", "codopant": "Ba", "share": 75}, "added_cations_1e14_per_cm2": {"B": 1.81, "Ba": 5.44}, "method": "Learned potentials made this structure. NEP89 quenched the two films, and PET-MAD relaxed them, and then, with every mass set to 25 u, melted the middle of the stack at 5000 K, held it at 3200 K for 4.5 ps, cooled it to 1400 K in 9 ps and then to 100 K, and relaxed it. r²SCAN at 500 eV (PAW, Γ point, dipole correction) then relaxed it for up to 12 steps, towards 0.12 eV/Å. Atoms tagged 0 stayed where the potentials put them, and those tagged 2 moved as one body. The undoped stacks' and crystalline oxides' values were calculated beforehand in the DFT code, with the same PAW files. A threshold shift is the vacuum step of a blank, which is the same stack with a layer of HfO₂, less this stack's.", "check_against_measurements": "This method missed its check: for six elements, differences between mean shifts were 0.32 V off, where 0.25 was allowed and predicting no change gives 0.44. That supports a large change's direction, and not its size. The other quantities are unchecked. No measured shift was compared for B. No measured shift was compared for Ba.", "limits": "There is no silicon channel, gate metal or fixed charge, and the layer was put at the interface by hand. The potentials have no explicit long-range electrostatics. PET-MAD's energies favour large dipoles more than r²SCAN's do, so it probably exaggerates differences between layers. The slab's free faces can set its gap. The melt's height is fixed by an assumed volume for each oxide, which the added thickness mostly repeats.", "note": "This is one small glass. Its step scatters from glass to glass by 0.6 to 1.2 V, depending on the layer, so only the mean of many is a prediction. A state's shares are as the DFT code divides it among the atoms, and another division would give other shares.", "zero_of_the_shifts": "The blank only adds HfO₂ to HfO₂, which should shift nothing, yet its vacuum step lies 0.26 ± 0.05 V from that of the stack with no layer, for an unknown cause. So the zero of these shifts is unsure by about that much, and those from the blank were mostly more negative than the measured ones.", "threshold_shift_of_all_cells_V": {"mean": -1.201, "standard_error": 0.093, "cells": 127, "mean_from_the_stack_with_no_layer": -0.94}, "r2SCAN": {"vacuum_step_hafnia_less_silica_eV": -0.577, "slab_gap_eV": 3.695, "highest_filled_state_shares": {"Si": 0.02, "O": 0.94, "Hf": 0.0, "Ba": 0.03, "B": 0.0}, "lowest_empty_state_shares": {"Si": 0.0, "O": 0.4, "Hf": 0.6, "Ba": 0.0, "B": 0.0}, "threshold_shift_V": -0.896, "largest_force_left_eV_per_angstrom": 0.101, "dopants": {"B": {"effective_coordination_number": 2.95, "oxygen_bond_angstrom": 1.378, "share_of_its_oxygens_on_Si": 0.17, "share_of_its_oxygens_on_Hf": 0.67}, "Ba": {"effective_coordination_number": 5.35, "oxygen_bond_angstrom": 2.704, "share_of_its_oxygens_on_Si": 0.58, "share_of_its_oxygens_on_Hf": 0.42}}, "Si_O_Si_bridges": 43, "oxygens_on_one_Si": 10, "O_O_bonds": 0}, "structure_from_the_learned_potentials": {"cell_angstrom": [10.5, 10.5, 29.0], "elements": "Si Si O O O O O Si O O Si O O O Si O O O Si O O Si Si O O O O Si O O O O Si O Si O Si O Si O O O O O Si O Si Si Si O O Si Si O O O O O O Si O O O O O Si O Si Si O Si O O O O Hf O Hf Hf Hf O O O O O O Hf Hf Hf O O O Hf Hf Hf O O O O O Hf O O O O Hf Hf O O Hf O Hf O O O Hf Hf O O O Hf Hf O O Hf O Hf Hf O Hf O Hf O O O O O O O O O O O O Ba O B Ba O Ba Ba Ba O B O O O O Ba O O", "tags": "00011101010000001100100100011011000111101101111110000000010110110001011022212212211211211212211211212222111122221212121212111122212211111111222211111111111111111", "positions_angstrom": [[7.484, 8.54, 6.039], [7.099, 0.85, 6.027], [1.597, 6.34, 5.696], [4.565, 0.25, 14.47], [5.656, 4.435, 12.044], [8.215, 0.106, 11.401], [4.735, 9.194, 8.705], [3.087, 8.469, 11.678], [6.748, 2.186, 5.161], [0.294, 0.652, 10.804], [2.865, 2.581, 6.164], [6.34, 3.605, 7.271], [8.898, 7.745, 6.085], [1.711, 3.65, 5.727], [1.023, 4.974, 6.338], [5.766, 0.5, 6.927], [5.205, 0.824, 17.497], [9.818, 2.877, 11.304], [5.43, 6.338, 5.802], [4.28, 2.982, 5.524], [7.013, 2.437, 10.77], [6.027, 9.98, 8.177], [9.657, 0.68, 7.857], [10.06, 4.872, 9.968], [5.428, 6.012, 7.417], [2.886, 7.628, 7.653], [1.308, 4.886, 7.94], [6.75, 3.849, 16.411], [1.232, 6.704, 10.249], [9.919, 5.189, 6.146], [6.524, 0.261, 9.489], [0.498, 4.328, 12.829], [6.574, 5.019, 8.054], [10.076, 2.051, 8.652], [5.82, 3.424, 5.73], [1.642, 2.855, 9.957], [6.797, 0.866, 10.955], [6.162, 2.394, 15.997], [0.412, 7.416, 11.514], [6.456, 7.503, 5.373], [5.708, 0.586, 12.128], [8.162, 4.626, 11.839], [7.07, 8.876, 7.587], [1.66, 7.926, 12.402], [6.837, 4.015, 11.079], [6.649, 4.785, 9.632], [9.834, 4.607, 11.694], [4.18, 0.673, 12.962], [9.559, 10.108, 10.579], [3.097, 2.569, 7.763], [2.08, 8.963, 5.567], [1.762, 10.338, 6.398], [2.645, 7.499, 6.049], [8.332, 1.097, 7.047], [2.472, 10.2, 7.841], [7.482, 9.965, 5.227], [10.321, 6.966, 8.097], [2.681, 8.799, 10.103], [4.007, 6.961, 5.359], [0.459, 5.877, 9.125], [4.206, 7.37, 11.929], [2.395, 1.121, 5.643], [9.335, 10.051, 8.972], [3.538, 4.616, 9.556], [0.201, 0.15, 6.727], [9.241, 6.435, 6.976], [7.943, 5.784, 7.667], [0.173, 2.175, 10.169], [3.154, 8.936, 8.575], [9.96, 8.664, 11.1], [2.588, 3.614, 8.893], [5.884, 4.93, 5.075], [5.728, 4.2, 21.909], [5.73, 7.7, 21.902], [8.255, 0.706, 22.103], [0.603, 7.713, 19.778], [8.252, 7.704, 22.1], [4.471, 0.7, 23.486], [6.038, 0.87, 19.489], [9.721, 4.202, 23.498], [3.001, 7.697, 22.093], [6.423, 8.294, 18.058], [1.527, 7.444, 18.012], [0.48, 0.713, 21.905], [2.33, 0.774, 18.003], [1.822, 5.952, 20.271], [4.472, 4.198, 23.492], [9.427, 1.934, 17.075], [6.18, 6.834, 16.521], [5.761, 2.452, 23.866], [9.843, 5.912, 19.567], [0.477, 4.2, 21.915], [9.721, 7.703, 23.487], [8.241, 4.995, 18.725], [0.57, 4.242, 19.783], [3.322, 2.446, 23.921], [1.777, 9.387, 20.289], [9.511, 3.346, 18.95], [0.513, 9.455, 23.849], [0.758, 2.531, 16.493], [1.889, 9.451, 22.382], [0.479, 7.699, 21.904], [3.005, 0.703, 22.096], [3.322, 9.448, 23.907], [8.882, 8.881, 16.342], [2.814, 0.612, 19.844], [5.324, 4.098, 19.812], [1.414, 4.636, 17.952], [8.571, 5.958, 23.92], [9.724, 0.704, 23.49], [5.732, 0.71, 21.907], [1.885, 2.45, 22.395], [8.34, 3.722, 16.698], [5.76, 9.451, 23.854], [4.369, 2.018, 19.832], [7.137, 5.952, 22.392], [2.39, 2.743, 17.616], [8.252, 4.203, 22.112], [4.494, 6.305, 19.722], [3.322, 5.953, 23.918], [5.463, 8.082, 19.822], [7.14, 9.455, 22.39], [1.735, 2.495, 20.075], [9.445, 8.637, 19.528], [8.249, 9.398, 18.275], [6.797, 2.623, 20.216], [4.47, 7.697, 23.482], [1.885, 5.947, 22.394], [8.574, 9.454, 23.918], [2.984, 6.018, 18.379], [0.511, 5.955, 23.866], [7.137, 2.454, 22.397], [4.405, 9.751, 19.655], [6.287, 4.273, 17.974], [6.956, 9.548, 20.211], [7.762, 0.834, 18.273], [6.966, 5.636, 20.169], [10.074, 10.465, 17.5], [8.09, 6.348, 17.297], [4.183, 6.85, 16.983], [8.573, 2.453, 23.925], [5.761, 5.952, 23.858], [0.513, 2.45, 23.869], [3.001, 4.199, 22.109], [6.535, 6.725, 12.755], [3.329, 9.919, 12.338], [5.019, 1.833, 16.604], [0.677, 1.903, 13.749], [3.723, 4.121, 18.56], [10.325, 6.628, 15.946], [3.18, 4.634, 12.088], [3.224, 9.471, 16.296], [9.857, 6.37, 12.108], [10.12, 9.589, 16.412], [9.063, 1.372, 15.285], [3.328, 2.009, 12.802], [3.814, 2.411, 16.315], [0.654, 9.238, 15.649], [7.07, 10.469, 14.663], [6.312, 5.066, 15.459], [6.318, 7.95, 15.011]]}, "structure_after_r2SCAN": {"cell_angstrom": [10.5, 10.5, 29.0], "elements": "Si Si O O O O O Si O O Si O O O Si O O O Si O O Si Si O O O O Si O O O O Si O Si O Si O Si O O O O O Si O Si Si Si O O Si Si O O O O O O Si O O O O O Si O Si Si O Si O O O O Hf O Hf Hf Hf O O O O O O Hf Hf Hf O O O Hf Hf Hf O O O O O Hf O O O O Hf Hf O O Hf O Hf O O O Hf Hf O O O Hf Hf O O Hf O Hf Hf O Hf O Hf O O O O O O O O O O O O Ba O B Ba O Ba Ba Ba O B O O O O Ba O O", "tags": "00011101010000001100100100011011000111101101111110000000010110110001011022212212211211211212211211212222111122221212121212111122212211111111222211111111111111111", "positions_angstrom": [[7.484, 8.54, 6.039], [7.099, 0.85, 6.027], [1.597, 6.34, 5.696], [4.793, 0.751, 14.241], [5.779, 4.524, 12.057], [8.316, 0.161, 11.332], [4.735, 9.194, 8.705], [3.152, 8.55, 11.68], [6.748, 2.186, 5.161], [0.399, 0.679, 10.742], [2.865, 2.581, 6.164], [6.34, 3.605, 7.271], [8.898, 7.745, 6.085], [1.711, 3.65, 5.727], [1.023, 4.974, 6.338], [5.766, 0.5, 6.927], [5.584, 1.637, 16.983], [9.897, 2.896, 11.298], [5.43, 6.338, 5.802], [4.28, 2.982, 5.524], [7.102, 2.483, 10.753], [6.027, 9.98, 8.177], [9.657, 0.68, 7.857], [10.086, 4.905, 9.939], [5.428, 6.012, 7.417], [2.886, 7.628, 7.653], [1.308, 4.886, 7.94], [7.183, 4.502, 15.848], [1.296, 6.729, 10.206], [9.919, 5.189, 6.146], [6.645, 0.304, 9.384], [0.709, 4.449, 12.64], [6.574, 5.019, 8.054], [10.076, 2.051, 8.652], [5.82, 3.424, 5.73], [1.667, 2.91, 9.926], [6.914, 0.908, 10.836], [6.541, 3.09, 15.39], [0.5, 7.437, 11.481], [6.456, 7.503, 5.373], [5.773, 0.514, 11.884], [8.272, 4.661, 11.799], [7.07, 8.876, 7.587], [1.74, 7.934, 12.398], [6.924, 4.062, 11.088], [6.685, 4.808, 9.63], [9.932, 4.638, 11.652], [4.321, 0.82, 12.712], [9.666, 10.137, 10.548], [3.097, 2.569, 7.763], [2.08, 8.963, 5.567], [1.762, 10.338, 6.398], [2.645, 7.499, 6.049], [8.332, 1.097, 7.047], [2.472, 10.2, 7.841], [7.482, 9.965, 5.227], [10.321, 6.966, 8.097], [2.687, 8.881, 10.117], [4.007, 6.961, 5.359], [0.496, 5.891, 9.105], [4.29, 7.464, 11.834], [2.395, 1.121, 5.643], [9.393, 10.027, 8.954], [3.601, 4.673, 9.474], [0.201, 0.15, 6.727], [9.241, 6.435, 6.976], [7.943, 5.784, 7.667], [0.224, 2.208, 10.141], [3.154, 8.936, 8.575], [10.071, 8.711, 11.099], [2.641, 3.638, 8.887], [5.884, 4.93, 5.075], [6.188, 4.893, 21.312], [6.19, 8.394, 21.306], [8.716, 1.4, 21.506], [1.05, 8.387, 19.19], [8.713, 8.398, 21.503], [4.931, 1.393, 22.889], [6.462, 1.568, 18.918], [10.181, 4.896, 22.901], [3.461, 8.39, 21.496], [6.851, 8.967, 17.471], [1.961, 8.108, 17.411], [0.941, 1.406, 21.308], [2.782, 1.458, 17.432], [2.272, 6.638, 19.674], [4.933, 4.892, 22.895], [9.799, 2.562, 16.603], [6.625, 7.474, 15.985], [6.221, 3.146, 23.269], [10.285, 6.575, 18.981], [0.937, 4.894, 21.318], [10.182, 8.397, 22.89], [8.669, 5.64, 18.189], [1.013, 4.921, 19.189], [3.782, 3.139, 23.324], [2.225, 10.067, 19.684], [9.948, 3.998, 18.422], [0.973, 10.148, 23.252], [1.131, 3.118, 15.979], [2.35, 10.144, 21.785], [0.939, 8.392, 21.308], [3.465, 1.397, 21.499], [3.783, 10.142, 23.31], [9.306, 9.477, 15.84], [3.25, 1.307, 19.269], [5.732, 4.756, 19.236], [1.826, 5.314, 17.334], [9.032, 6.652, 23.323], [10.185, 1.398, 22.893], [6.192, 1.404, 21.31], [2.346, 3.144, 21.798], [8.763, 4.362, 16.17], [6.221, 10.145, 23.257], [4.811, 2.729, 19.334], [7.598, 6.646, 21.795], [2.785, 3.409, 17.018], [8.713, 4.897, 21.515], [4.919, 7.007, 19.125], [3.783, 6.646, 23.321], [5.902, 8.761, 19.243], [7.6, 10.148, 21.793], [2.178, 3.181, 19.478], [9.869, 9.272, 19.018], [8.69, 10.047, 17.766], [7.256, 3.328, 19.602], [4.93, 8.391, 22.885], [2.345, 6.641, 21.797], [9.034, 10.147, 23.321], [3.417, 6.662, 17.792], [0.972, 6.648, 23.269], [7.597, 3.148, 21.8], [4.846, 10.436, 19.066], [6.686, 4.96, 17.39], [7.399, 10.228, 19.622], [8.178, 1.49, 17.715], [7.396, 6.348, 19.589], [10.494, 11.078, 16.998], [8.523, 6.986, 16.757], [4.611, 7.447, 16.38], [9.034, 3.146, 23.329], [6.221, 6.645, 23.261], [0.973, 3.143, 23.272], [3.462, 4.893, 21.512], [6.77, 6.974, 12.375], [3.398, 9.961, 12.435], [5.385, 2.576, 16.019], [1.041, 1.955, 13.481], [4.131, 4.776, 17.996], [10.688, 7.188, 15.354], [3.329, 4.796, 12.049], [3.5, 9.953, 15.934], [9.911, 6.437, 12.085], [10.498, 10.239, 15.876], [9.369, 1.924, 14.867], [3.499, 2.104, 12.291], [4.198, 3.175, 15.684], [1.006, 9.991, 15.04], [7.356, 11.046, 14.325], [6.795, 5.731, 14.887], [6.793, 8.51, 14.435]]}, "run_times": ["melt and quench of 2 cells with the learned potential PET-MAD, 64 runs (161 atoms): 2,412 to 5,776 s each on 4 vCPUs (AMD EPYC, Intel Xeon).", "r²SCAN relaxation, 127 runs (161 atoms): 145 to 1,361 s each on 16 vCPUs (AMD EPYC, Intel Xeon).", "HSE06 single point, 4 runs (161 atoms): 415 to 1,049 s each on 16 vCPUs (AMD EPYC, Intel Xeon)."]}